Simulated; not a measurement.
{"formula": "CrVMoO7", "space_group": "P-1", "property": "phonon spectrum", "method": {"name": "harmonic phonons by finite displacements in r²SCAN+U", "program": "The DFT code for the forces and phonopy 4.13 for the interpolation, with our own scripts for the force constants and sums", "known_error": "In our tests of r²SCAN on magnetic insulators, mostly with a U, the highest optical frequency at Γ, without any longitudinal shift, was typically 1% from the measured one and at worst 35% (17 crystals), and the entropy, which lacks the spins' part, up to 22% too low (4)."}, "notes": ["The force constants are from frozen waves at 8 distinct wavevectors, on a superlattice that is at least 11 Å across.", "The LO–TO splitting is from Born charges and ε∞ found by perturbation theory with PBEsol+U, on the crystal as relaxed in PBEsol+U, with a U of 2.8 eV on Cr, 4.38 eV on Mo and 2.4 eV on V, so the longitudinal modes and the highest frequency are less sure than the rest.", "The optical frequencies at Γ are without the shift of the longitudinal modes.", "The sums over the modes are given whether or not the crystal survives to each temperature, and leave out anharmonicity, thermal expansion and the spins' part.", "An instability between the calculated wavevectors could be missed, as could a weak one to a uniform strain.", "The Debye temperature is that of a Debye spectrum with the same mean frequency, and can lie far from the usual one, which rests on the sound waves.", "The dispersion's lines are in the reciprocal axes of the conventional cell, and run from Γ up to the wave that doubles the primitive cell. A point with * is interpolated, which is least sure for the lowest branches, and can make a real mode imaginary. At ζ = 0 the longitudinal modes have their shift for that direction.", "Wavevectors q are in the reciprocal axes of the conventional cell.", "The remaining notes are on the crystal's structure and ground state.", "In our tests on oxides, the gap in r²SCAN with a U missed measured ones by 0.5 eV on average, and was about as often too wide as too narrow.", "r²SCAN+U can choose the wrong magnetic order, or give one to a crystal that really has none."], "structure": {"cell": {"a": 5.523, "b": 6.608, "c": 7.867, "alpha": 83.85, "beta": 90.49, "gamma": 78.26}, "sites": [["Cr", "2i", 0.1733, 0.3124, 0.0951], ["V", "2i", 0.3112, 0.7605, 0.164], ["Mo", "2i", 0.2874, 0.7898, 0.6091], ["O", "2i", 0.0591, 0.6822, 0.7181], ["O", "2i", 0.108, 0.6235, 0.0745], ["O", "2i", 0.2062, 0.0123, 0.1119], ["O", "2i", 0.2091, 0.0538, 0.5973], ["O", "2i", 0.3366, 0.7034, 0.3926], ["O", "2i", 0.4105, 0.3092, 0.9149], ["O", "2i", 0.437, 0.2911, 0.2649]], "relaxed_in": "r²SCAN+U (U = 1 eV on Cr, 1 eV on V and 2.7 eV on Mo)", "starting_structure": "a measured one from the Crystallography Open Database"}, "values": {"has_imaginary_modes": false, "highest_frequency_cm-1": 1030, "optical_frequencies_at_gamma_cm-1": [63, 73, 89, 100, 103, 114, 119, 121, 132, 150, 162, 190, 205, 209, 215, 220, 229, 276, 291, 291, 300, 304, 306, 318, 320, 332, 342, 345, 349, 352, 356, 361, 366, 369, 371, 397, 407, 412, 413, 467, 474, 509, 513, 704, 743, 794, 798, 846, 847, 898, 901, 947, 957, 960, 967, 1000, 1002], "highest_longitudinal_frequency_at_gamma_cm-1": 1025, "frequencies_at_zone_boundary_cm-1": {"q = (0, 0, 1/2)": [35, 46, 60, 74, 89, 96, 105, 108, 120, 130, 137, 143, 151, 161, 186, 189, 193, 207, 226, 229, 259, 265, 280, 291, 302, 308, 322, 324, 336, 344, 352, 353, 359, 363, 368, 371, 379, 380, 397, 404, 409, 430, 463, 480, 493, 517, 733, 772, 793, 844, 849, 883, 905, 940, 953, 960, 966, 992, 1000, 1002], "q = (0, 1/2, 0)": [47, 49, 60, 69, 74, 80, 92, 103, 112, 125, 132, 137, 165, 166, 193, 209, 210, 237, 244, 259, 266, 279, 287, 303, 311, 312, 320, 322, 329, 334, 343, 348, 349, 352, 353, 365, 374, 378, 393, 408, 410, 418, 460, 476, 506, 543, 723, 737, 800, 805, 845, 849, 898, 899, 945, 952, 978, 994, 1007, 1030], "q = (1/2, 1/2, 1/2)": [53, 70, 74, 84, 93, 103, 109, 116, 130, 130, 151, 154, 182, 196, 207, 209, 234, 239, 251, 261, 263, 267, 276, 297, 297, 303, 308, 317, 320, 336, 337, 347, 347, 353, 359, 360, 362, 380, 397, 408, 414, 425, 458, 467, 497, 502, 705, 747, 805, 815, 871, 886, 914, 915, 930, 958, 982, 997, 998, 1013], "q = (1/2, 1/2, 0)": [57, 74, 79, 102, 109, 111, 124, 126, 128, 143, 154, 182, 192, 193, 202, 206, 218, 220, 246, 246, 255, 270, 272, 282, 300, 305, 308, 314, 316, 330, 333, 344, 345, 348, 365, 367, 371, 384, 391, 408, 419, 424, 458, 479, 503, 517, 719, 744, 782, 819, 872, 885, 905, 922, 923, 958, 980, 994, 1000, 1018], "q = (0, 1/2, 1/2)": [58, 63, 70, 70, 81, 93, 112, 130, 130, 134, 137, 143, 158, 170, 188, 194, 200, 204, 242, 256, 257, 279, 284, 295, 300, 310, 318, 322, 324, 336, 343, 348, 358, 358, 361, 374, 383, 385, 392, 409, 412, 426, 457, 482, 490, 512, 716, 785, 803, 843, 846, 852, 902, 913, 941, 948, 978, 992, 1012, 1021], "q = (1/2, 0, 1/2)": [60, 67, 72, 83, 97, 99, 104, 112, 126, 127, 133, 160, 161, 187, 202, 205, 225, 241, 242, 253, 258, 262, 277, 278, 296, 299, 300, 307, 332, 340, 344, 351, 356, 360, 363, 365, 368, 380, 386, 411, 413, 427, 465, 469, 500, 501, 704, 751, 798, 811, 872, 888, 914, 923, 934, 956, 970, 992, 1000, 1015], "q = (1/2, 0, 0)": [69, 73, 85, 93, 104, 119, 121, 126, 127, 139, 146, 167, 170, 190, 200, 205, 208, 216, 231, 241, 244, 257, 260, 276, 300, 305, 308, 320, 324, 329, 345, 351, 353, 355, 360, 369, 378, 385, 392, 403, 412, 429, 462, 492, 505, 507, 723, 750, 784, 804, 870, 890, 908, 923, 929, 956, 970, 991, 1001, 1021]}, "dispersion_cm-1": {"(ζ, 0, 0)": {"ζ = 0": [0, 0, 0, 63, 73, 92, 101, 103, 114, 119, 121, 132, 150, 162, 190, 205, 209, 215, 221, 230, 278, 291, 292, 300, 304, 316, 318, 320, 332, 343, 345, 349, 352, 358, 361, 366, 369, 371, 400, 407, 412, 426, 467, 476, 509, 520, 719, 743, 794, 811, 846, 893, 899, 915, 947, 960, 967, 1000, 1001, 1007], "ζ = 1/4*": [37, 49, 81, 84, 96, 98, 107, 113, 122, 123, 140, 146, 169, 175, 184, 198, 212, 215, 229, 238, 257, 267, 278, 293, 303, 313, 317, 324, 326, 337, 340, 344, 353, 360, 364, 367, 374, 379, 397, 405, 411, 428, 464, 483, 507, 515, 721, 746, 791, 804, 857, 894, 900, 922, 939, 958, 968, 995, 1001, 1015], "ζ = 1/2": [69, 73, 85, 93, 104, 119, 121, 126, 127, 139, 146, 167, 170, 190, 200, 205, 208, 216, 231, 241, 244, 257, 260, 276, 300, 305, 308, 320, 324, 329, 345, 351, 353, 355, 360, 369, 378, 385, 392, 403, 412, 429, 462, 492, 505, 507, 723, 750, 784, 804, 870, 890, 908, 923, 929, 956, 970, 991, 1001, 1021]}, "(0, ζ, 0)": {"ζ = 0": [0, 0, 0, 63, 73, 90, 101, 103, 114, 119, 121, 132, 150, 162, 190, 205, 209, 215, 224, 230, 276, 291, 291, 300, 305, 310, 318, 320, 332, 345, 347, 349, 352, 356, 361, 366, 369, 374, 406, 407, 412, 420, 467, 477, 509, 541, 726, 743, 794, 801, 846, 848, 899, 901, 947, 959, 967, 999, 1000, 1023], "ζ = 1/4*": [25, 33, 60, 67, 69, 83, 99, 106, 110, 125, 133, 141, 146, 163, 192, 206, 210, 223, 232, 238, 278, 286, 291, 301, 307, 310, 321, 323, 329, 339, 342, 349, 351, 355, 358, 363, 371, 381, 396, 408, 412, 419, 464, 477, 508, 542, 725, 740, 796, 803, 846, 848, 898, 900, 946, 954, 973, 996, 1005, 1027], "ζ = 1/2": [47, 49, 60, 69, 74, 80, 92, 103, 112, 125, 132, 137, 165, 166, 193, 209, 210, 237, 244, 259, 266, 279, 287, 303, 311, 312, 320, 322, 329, 334, 343, 348, 349, 352, 353, 365, 374, 378, 393, 408, 410, 418, 460, 476, 506, 543, 723, 737, 800, 805, 845, 849, 898, 899, 945, 952, 978, 994, 1007, 1030]}, "(0, 0, ζ)": {"ζ = 0": [0, 0, 0, 63, 73, 89, 101, 103, 114, 119, 121, 132, 150, 162, 190, 205, 209, 215, 220, 230, 276, 291, 292, 300, 304, 306, 318, 320, 332, 343, 345, 349, 352, 358, 361, 366, 369, 374, 398, 407, 412, 429, 467, 474, 509, 523, 733, 743, 794, 846, 846, 889, 899, 947, 947, 960, 967, 982, 1000, 1002], "ζ = 1/4*": [22, 27, 64, 71, 83, 87, 101, 107, 111, 120, 126, 138, 155, 164, 177, 195, 208, 212, 226, 232, 267, 277, 282, 296, 302, 307, 320, 324, 333, 341, 352, 354, 356, 360, 366, 371, 371, 375, 397, 407, 410, 430, 465, 475, 503, 520, 732, 758, 794, 845, 848, 886, 902, 943, 950, 960, 966, 987, 1001, 1002], "ζ = 1/2": [35, 46, 60, 74, 89, 96, 105, 108, 120, 130, 137, 143, 151, 161, 186, 189, 193, 207, 226, 229, 259, 265, 280, 291, 302, 308, 322, 324, 336, 344, 352, 353, 359, 363, 368, 371, 379, 380, 397, 404, 409, 430, 463, 480, 493, 517, 733, 772, 793, 844, 849, 883, 905, 940, 953, 960, 966, 992, 1000, 1002]}}, "density_of_states": {"bin_width_cm-1": 100, "percent_of_modes": [9, 16, 15, 25, 9, 3, 0, 5, 6, 10, 3]}, "mean_frequency_cm-1": 415, "mean_frequency_by_element_cm-1": {"Cr": 307, "V": 422, "Mo": 295, "O": 446}, "debye_temperature_of_the_mean_frequency_K": 796, "widest_gap_cm-1": 151, "branch_groups": [{"branches": 42, "range_cm-1": [0, 442], "kinetic_energy_percent": {"O": 66, "Cr": 14, "Mo": 11}}, {"branches": 4, "range_cm-1": [457, 553], "kinetic_energy_percent": {"O": 65, "V": 20}}, {"branches": 14, "range_cm-1": [704, 1030], "kinetic_energy_percent": {"O": 83, "V": 10}}], "zero_point_energy_meV_per_atom": 77.2, "vibrational_free_energy_meV_per_atom": {"50 K": 77, "100 K": 75, "200 K": 66, "298 K": 50, "600 K": -33, "1000 K": -197}, "vibrational_entropy_J_per_K_mol_atoms": {"50 K": 1.5, "100 K": 5.0, "200 K": 12.6, "298 K": 19.0, "600 K": 33.2, "1000 K": 45.1}, "isochoric_heat_capacity_J_per_K_mol_atoms": {"50 K": 3.0, "100 K": 7.6, "200 K": 14.3, "298 K": 17.8, "600 K": 22.4, "1000 K": 23.9}, "isochoric_specific_heat_at_298_K_J_per_g_K": 0.574, "mean_on_site_force_constant_N_per_m": {"Cr": 336, "V": 767, "Mo": 949, "O": 274}, "rms_displacement_along_one_axis_at_298_K_Å": {"Cr": 0.072, "V": 0.071, "Mo": 0.085, "O": 0.116}, "rms_displacement_along_one_axis_at_0_K_Å": {"Cr": 0.038, "V": 0.037, "Mo": 0.036, "O": 0.064}, "rms_displacement_by_axis_at_298_K_Å": {"Cr": {"a": 0.069, "b": 0.071, "c": 0.077}, "V": {"a": 0.073, "b": 0.069, "c": 0.069}, "Mo": {"a": 0.085, "b": 0.095, "c": 0.071}, "O": {"a": 0.117, "b": 0.117, "c": 0.114}}}, "measured": ["Measured: highest zone-centre phonon 982 cm⁻¹ (powder, FT-Raman spectroscopy)."], "ground_state": {"method": "r²SCAN+U", "program": "dft", "energy_above_hull_meV_per_atom": 5, "magnetic_order": "antiferromagnetic"}, "notes_on_the_results": {"notes": ["The zone's boundary is listed only where a wave doubles the cell. The softest mode there has 37% of its kinetic energy on O, 31% on Mo, 17% on Cr and 15% on V, and moves the atoms mostly along a. O moves furthest.", "The forces are those of its calculated antiferromagnetic order at 0 K."]}, "run_times": {"this_property": ["r²SCAN+U single point, 271 runs (spin-polarised): from 23 s to 2.0 min (both of those: 40 atoms, 32 k-points) on 16 vCPUs (AMD EPYC), summing to 4.9 h.", "PBEsol+U single point, 2 runs (40 atoms, spin-polarised): 15 s (24 k-points) and 35 s (80 k-points) on 16 vCPUs (AMD EPYC).", "PBEsol+U relaxation (40 atoms, 24 k-points, spin-polarised, 6 steps): 24 s on 16 vCPUs (AMD EPYC).", "PBEsol+U single point with band energies, 3 runs (40 atoms, 80 k-points, spin-polarised): from 49 s (bands at 39 k-points) to 78 s (bands at 85 k-points) on 16 vCPUs (AMD EPYC), summing to 2.9 min.", "PBEsol+U DFPT permittivity and Born charges with their ground state (40 atoms, 36 k-points, 4×4×4 k-mesh for the field's response in a reduced basis, spin-polarised): 5.8 min on 32 vCPUs (AMD EPYC).", "phonopy, phonon spectrum and thermal properties from given force constants (20 atoms): 22 s on 4 vCPUs (Intel Xeon).", "phonopy, phonon density of states from given force constants (20 atoms): 8 s on 4 vCPUs (Intel Xeon).", "phonopy, phonon dispersion from given force constants (20 atoms): 2 s on 4 vCPUs (Intel Xeon).", "Together these used 83 vCPU-hours."]}}